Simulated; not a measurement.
{"formula": "YFe2", "space_group": "I4_1/amd", "property": "magnetic ground state among collinear orders", "method": {"name": "r²SCAN", "program": "dft", "known_error": "On metals of V to Ni other than oxides and halides in our tests, it told rightly whether a magnet has a net moment or is an antiferromagnet in 82 of 96, made strong magnets' net moments 14% too large on average, and gave moments to 13 of 22 that have no magnetic order. Its competing phases and elements may have used any of our builds. Put on one zero, their energies agreed within 0.13 meV per atom in nine of ten, but about one magnetic run in fifty ended in another state."}, "notes": ["The moments are spins alone, and a site's is that within a sphere whose radius is about 0.4 of its atom's shortest bond.", "Moments that are too large can reverse the polarisation's sign, as they do in iron.", "r²SCAN puts the magnetic metals Cr, Fe and Co too low in energy beside many of their compounds, so one that has been made can seem unstable, most of all where that element is among its competing phases.", "In our tests r²SCAN made most magnetic metals' net moments too large, a few by over half. A weak moment can be several times too large, and even a large one may not be real."], "caution": "Some of these results are doubtful; see the notes after them.", "structure": {"origin_choice": 2, "cell": {"a": 5.268, "c": 7.183}, "sites": [["Y", "4a", 0, 0.75, 0.125], ["Fe", "8d", 0, 0, 0.5]], "relaxed_in": "r²SCAN", "starting_structure": "a calculated one from the Materials Project"}, "values": {"magnetic_order": "ferrimagnetic", "kind_of_order_is_decided_in_this_method": true, "net_moment_μB_per_formula_unit": 3.74, "magnetisation_T": 0.87, "site_moments_μB": {"Y": -0.53, "Fe": 2.59}, "spin_polarisation_at_fermi_level_percent": -64, "list_of_orders": [{"order": "parallel spins on Fe with Y opposed", "energy_meV_per_magnetic_atom": 0}, {"order": "spins opposed in 1/4 of the Fe–Fe pairs at 2.59 Å and 1/4 at 2.63 Å", "energy_meV_per_magnetic_atom": 128}, {"order": "spins opposed in half of the Fe–Fe pairs at 2.59 Å and none at 2.63 Å", "energy_meV_per_magnetic_atom": 162}, {"order": "spins opposed in 1/4 of the Fe–Fe pairs at 2.59 Å and half at 2.63 Å", "energy_meV_per_magnetic_atom": 168}, {"order": "spins opposed in all of the Fe–Fe pairs at 2.59 Å and none at 2.63 Å", "energy_meV_per_magnetic_atom": 351}]}, "measured": ["The measured magnetic order is ferromagnetic (quoted by Wasilewski et al., arXiv:1908.02649, 2019).", "The measured net moment is 2.9 μB per formula unit, at 4.2 K (quoted by Zhang and Zhang, arXiv:1503.06017, 2015).", "A real order can be non-collinear, or repeat over a longer distance than any of the few arrangements that are calculated.", "A measured moment includes the orbital part, which a calculation without spin–orbit coupling leaves out.", "Measured on YFe2 (MgCu2 type, Fd-3m): ordered moment 1.77 μB (for Fe).", "Measured on YFe2 (Fd-3m): saturation moment per atom 1 μB (10 K, saturation magnetisation).", "Measured on YFe2 (Fd-3m): saturation moment per atom 0.97 μB.", "Measured on YFe2 (phase not stated): saturation moment per atom 1 μB (crystalline compound, not amorphous).", "Measured on YFe2 (phase not stated): saturation moment per atom 0.933 μB (4.2 K, crystalline compound)."], "ground_state": {"method": "r²SCAN", "program": "dft", "energy_above_hull_meV_per_atom": 55}, "notes_on_the_results": {"notes": ["By their coarse meshes of k-points, the list's energies can be several meV off.", "The polarisation is averaged over about 0.1 eV, and is negative since it favours the minority spin.", "The crystal's relaxation began in space group I-4 with 30 atoms in the primitive cell, and ended within 0.03 Å of the higher symmetry of space group I4_1/amd.", "This is the lowest state found from 11 collinear starts. The list's distances and energies, per Fe, are from rougher runs with fewer k-points, on the structure relaxed from parallel spins. With the two compared states relaxed and with the full k-points, the best other state whose large spins aren't parallel lies 83 meV per Fe higher. The list leaves out further states, from +231 up.", "The best other state, which lay at +128 meV per Fe in the rougher runs, has relaxed into a structure that differs from the ground state's by a strain of up to 3.2% and shifts of up to 0.11 Å. A start with parallel spins that is relaxed from there reaches no clearly lower form."]}}